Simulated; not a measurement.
{"formula": "Cu6Sn5", "space_group": "C2/c", "property": "the elastic constants, and the bulk, shear and Young's moduli", "method": {"name": "small strains, starting from the crystal as relaxed in r²SCAN", "program": "VASP 6.6.1", "run_in": "r²SCAN", "as_run": ["VASP strained the relaxed crystal, in r²SCAN."], "in_general": "The cell is strained slightly along each independent direction, its atoms are relaxed, and the elastic constants are read from the stresses, in the ground state's own method and magnetic order. The moduli are Hill's means for a dense polycrystal at 0 K. They say how a perfect crystal gives at first, and nothing of when it yields or breaks. Our DFT code, VASP or ABINIT gives the forces and stresses, and our own scripts fit the constants to them. Outside our DFT code they also relax the atoms, and they correct VASP's stress for its cutoff."}, "notes": ["VASP strained the relaxed crystal, in r²SCAN."], "values": {"bulk_modulus_in_GPa": 93, "shear_modulus_in_GPa": 44, "Young's_modulus_in_GPa": 114}, "structure": {"cell": {"a": 10.98, "b": 7.285, "c": 9.826, "beta": 98.59}, "sites": [["Cu", "4a", 0, 0, 0], ["Cu", "4e", 0, 0.1614, 0.25], ["Cu", "8f", 0.1011, 0.4751, 0.203], ["Cu", "8f", 0.1936, 0.0046, 0.8914], ["Sn", "4e", 0, 0.8012, 0.25], ["Sn", "8f", 0.1083, 0.3374, 0.4704], ["Sn", "8f", 0.2138, 0.1563, 0.1431]], "relaxed_in": "r²SCAN", "starting_structure": "a measured one from the Crystallography Open Database"}, "notes_on_the_results": {"notes": ["Elastic constants in GPa (atoms relaxed under strains of about 2%, x along a and y in the plane of a and b): C₁₁ = 163, C₁₂ = 60.7, C₁₃ = 61.1, C₂₂ = 153, C₂₃ = 65.2, C₃₃ = 150, C₄₄ = 39.0, C₅₅ = 45.0, C₆₆ = 44.1, C₁₅ = −8.0, C₂₅ = 6.4, C₃₅ = 2.2, C₄₆ = 0.2.", "A polycrystal, by Hill's mean: bulk modulus 93.3 GPa, shear modulus 43.9 GPa, Young's modulus 114 GPa, Poisson's ratio 0.30."]}, "run_times": {"this_calculation": ["The learned potential PET-OMat, finite-difference Hessian to precondition DFT's relaxation, 8 runs (22 atoms): 14 to 17 s each on 4 vCPUs (AMD EPYC), summing to 2.1 min.", "VASP, r²SCAN relaxation in a fixed cell for the elastic constants, 8 runs (22 atoms, 486 k-points): from 71 min (3 steps) to 5.0 h (4 steps) on 32 vCPUs, summing to 24 h.", "Together these used 779 vCPU-hours."]}}